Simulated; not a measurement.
{"formula": "RbKFe2Cl8", "space_group": "C2/m", "property": "relaxed structure and formation energy", "method": {"name": "r²SCAN+U+rVV10 (U = 2.5 eV on Fe)", "program": "dft", "known_error": "On oxides and halides with a U in our tests, it missed measured formation enthalpies by 0.03 eV per atom and volumes by 2% on average. Its competing phases and elements may have used any of our builds. Put on one zero, their energies agreed within 0.13 meV per atom in nine of ten, but about one magnetic run in fifty ended in another state."}, "notes": ["A learned potential took the relaxation's first steps, and DFT finished it. No distortion of lower symmetry was looked for, except any that an order of spins or orbitals brings, so the crystal may be unstable against one.", "The hull is built from a list of measured and predicted phases of these elements, in the same method. Most of those were relaxed by a learned potential and then loosely by DFT, which in a few left the potential's cell as it was.", "The energies of the metals with a U, and of O₂, F₂ and Cl₂, each have a shift that is fitted to measured formation enthalpies.", "A label such as Cl1 counts that element's sites, in the structure's order.", "The formation energy is relative to bcc Rb, bcc K, Fe's fitted energy and Cl₂'s fitted energy.", "Our list of phases has no other structure of this formula, so none was compared.", "Its gap is called direct or indirect in the zone of the magnetic cell, which is twice as large as the crystal's primitive cell and folds its bands.", "In our tests on five chlorides and bromides, the gap in r²SCAN with a U was up to 1.5 eV too narrow.", "r²SCAN+U+rVV10 can choose the wrong magnetic order, or give one to a crystal that really has none."], "caution": "Some of these results are doubtful; see the notes after them.", "structure": {"cell": {"a": 9.937, "b": 7.172, "c": 10.371, "beta": 92.1}, "sites": [["Rb", "2a", 0, 0, 0], ["K", "2c", 0, 0, 0.5], ["Fe", "4i", 0.437, 0, 0.7435], ["Cl", "4i", 0.3183, 0, 0.5597], ["Cl", "4i", 0.3288, 0, 0.9257], ["Cl", "8j", 0.0678, 0.2501, 0.7443]], "relaxed_in": "r²SCAN+U+rVV10 (U = 2.5 eV on Fe)", "before_relaxation": {"source": "a calculated one from the Alexandria database", "space_group": "C2/m", "cell": {"a": 11.101, "b": 7.504, "c": 10.673, "beta": 91.42}, "sites": [["Rb", "2a", 0, 0, 0], ["K", "2c", 0, 0, 0.5], ["Fe", "4i", 0.3978, 0, 0.7432], ["Cl", "4i", 0.2856, 0, 0.5707], ["Cl", "4i", 0.2989, 0, 0.9195], ["Cl", "8j", 0.0141, 0.2586, 0.7415]]}}, "values": {"formation_energy_eV_per_atom": -1.47, "energy_above_hull_meV_per_atom": 28, "band_gap_eV": 2.78, "gap_is_direct": false, "least_direct_gap_eV": 2.82, "density_g_per_cm3": 2.34, "volume_Å3_per_atom": 30.78, "magnetic_order": "antiferromagnetic", "kind_of_order_is_decided_in_this_method": true, "net_moment_μB_per_formula_unit": 0.0, "dimensions_of_bonding": 3, "is_polar": false, "nearest_neighbours_Å": {"Fe–Cl": 2.2, "K–Cl": 3.16, "Rb–Cl": 3.29}, "neighbours": {"Rb": "10 Cl (4 at 3.29, 2 at 3.38 and 4 at 4.03 Å)", "K": "6 Cl (4 at 3.16 and 2 at 3.20 Å)", "Fe": "4 Cl (1 at 2.20 and 3 at 2.21 Å) [FeCl₄ tetrahedron, angles 107 to 119°]", "Cl1": "1 Fe at 2.20 Å and 1 K at 3.20 Å", "Cl2": "1 Fe at 2.21 Å and 3 Rb (1 at 3.38 and 2 at 4.03 Å)", "Cl3": "1 Fe at 2.21 Å, 1 K at 3.16 Å and 1 Rb at 3.29 Å"}, "lowest_mixture_of_other_formulas": [{"formula": "KFeCl4", "space_group": "P2_1/c", "share_of_atoms": 0.5, "formation_energy_eV_per_atom": -1.492, "structure_is_from": "the Materials Project"}, {"formula": "Rb3Fe2Cl9", "space_group": "P-3m1", "share_of_atoms": 0.389, "formation_energy_eV_per_atom": -1.632, "structure_is_from": "our own calculations"}, {"formula": "FeCl3", "space_group": "R-3", "share_of_atoms": 0.111, "formation_energy_eV_per_atom": -1.054, "structure_is_from": "the Materials Project"}], "energy_above_that_mixture_meV_per_atom": 28}, "notes_on_the_results": {"notes": ["The crystal's relaxation moved far from the starting structure.", "Occupations of the d shells' natural orbitals, out of 1 for each spin, with U = 2.5 eV on Fe: Fe, majority 1.00 × 4, 0.99 and minority 0.25, 0.24, 0.23, 0.12 × 2."]}, "run_times": {"relaxation_and_ground_state": ["The learned potential PET-OMat, first guess at the structure, which DFT may not use (12 atoms): 14 s on 4 vCPUs (AMD EPYC).", "r²SCAN+U+rVV10 single point, 7 runs (12 atoms): from 10 s (30 k-points, light settings) to 28 s (24 k-points, spin-polarised) on 4 vCPUs (Intel Xeon), summing to 2.1 min.", "r²SCAN+U+rVV10 single point, 20 runs (spin-polarised): from 5 s (24 atoms, 15 k-points, light settings) to 43 s (24 atoms, 30 k-points, light settings) on 16 vCPUs, summing to 5.3 min.", "r²SCAN+U+rVV10 relaxation, 2 runs (12 atoms, spin-polarised): 12 s (30 k-points, 2 steps) and 43 s (24 k-points, 8 steps) on 16 vCPUs (Intel Xeon).", "r²SCAN+U+rVV10 single point with band energies, 2 runs (24 atoms, 64 k-points, spin-polarised): 47 s (bands at 62 k-points) and 2.6 min (bands at 29 k-points) on 16 vCPUs.", "Together these used 2.7 vCPU-hours."]}}